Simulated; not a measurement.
{"formula": "Cr2SeS2", "space_group": "Immm", "property": "effective masses", "method": {"name": "r²SCAN without spin–orbit coupling or phonons, as the bare bands' conductivity masses, averaged over each edge's carriers at 300 K", "program": "The DFT code and BoltzTraP2 26.3.1", "known_error": "We have no test on magnets, whose masses depend strongly on the functional."}, "notes": ["A carrier's mass is the harmonic mean over directions.", "The distance to the next band is the least at one k-point, among the states within 0.1 eV of the edge.", "The moments are held in their order, which a real crystal may have lost at 300 K. Another order, even of nearly the same energy, can halve or double a heavy mass.", "The remaining notes are on the crystal's structure and ground state.", "r²SCAN can choose the wrong magnetic order, or give one to a crystal that really has none."], "caution": "Some of these results are doubtful; see the notes after them.", "structure": {"cell": {"a": 3.529, "b": 4.752, "c": 11.324}, "sites": [["Cr", "4i", 0, 0, 0.1602], ["Se", "2b", 0, 0.5, 0.5], ["S", "4j", 0.5, 0, 0.3021]], "relaxed_in": "r²SCAN", "starting_structure": "a calculated one from the Alexandria database"}, "values": {"electron_mass_mₑ": 0.81, "electron_masses_by_direction_mₑ": {"along b": 0.28, "along a": 7.7, "along c": 17}, "electron_density_of_states_mass_mₑ": 4.6, "effective_density_of_conduction_states_at_300_K_per_cm3": 2.5e+20, "distance_to_the_next_conduction_band_of_its_spin_eV": 0.0, "hole_mass_mₑ": 0.74, "hole_masses_by_direction_mₑ": {"along b": 0.45, "along a": 0.76, "along c": 1.9}, "hole_density_of_states_mass_mₑ": 0.82, "effective_density_of_valence_states_at_300_K_per_cm3": 1.9e+19, "distance_to_the_next_valence_band_of_its_spin_eV": 0.15}, "ground_state": {"method": "r²SCAN", "program": "dft", "energy_above_hull_meV_per_atom": 91, "magnetic_order": "antiferromagnetic"}, "notes_on_the_results": {"notes": ["The gap of these bands, 0.54 eV, is well under HSE06's, 1.28, but HSE06 can overstate the gaps of such compounds, so either may be the nearer.", "The real crystal may be a metal, without these band edges.", "The magnetic cell is twice as large as the crystal's primitive cell. That folds the bands, so the next band can be the same one, brought from another wavevector.", "The remaining notes are on the crystal's structure and ground state.", "Without a U, the gap in r²SCAN of a compound with moments on an open d shell can be several times too narrow."]}, "run_times": {"this_property": ["r²SCAN single point with band energies, 7 runs (10 atoms, 576 k-points, spin-polarised): from 11 s (bands at 1 k-point) to 32 s (bands at 320 k-points) on 16 vCPUs (AMD EPYC), summing to 2.8 min.", "BoltzTraP2, band interpolation and Boltzmann transport (10 atoms, 10 bands, 687 irreducible k-points): 28 s on 4 vCPUs (Intel Xeon).", "Together these used 47 vCPU-minutes."]}}